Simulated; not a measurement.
{"material": "A free film of wurtzite (P6₃mc) GaN with (0001) faces, 2 layers of cations thick, in a 2×2 cell, at its crystal's own lattice, with 1 × (N³⁻ added on the polarisation's positive face and N³⁻ taken off on its negative one) in the cell", "series": ["A free film of a compound in the phase wurtzite (P6₃mc) with (0001) faces, 2 layers of cations thick, in a 2×2 cell, at its crystal's own lattice, with 1 × (N³⁻ added on the polarisation's positive face and N³⁻ taken off on its negative one) in the cell. What changes is the compound.", "A free film of wurtzite (P6₃mc) GaN with (0001) faces, in a 2×2 cell, at its crystal's own lattice, with 1 × (N³⁻ added on the polarisation's positive face and N³⁻ taken off on its negative one) in the cell. What changes is the thickness.", "A free film of wurtzite (P6₃mc) GaN with (0001) faces, 2 layers of cations thick, in a 2×2 cell, at its crystal's own lattice. What changes is what cancels the polarisation's bound charge."], "method": "Plane-wave PAW DFT in VASP 6.6.1, with static nuclei and a 600 eV cutoff, on a neutral periodic film of Ga8N8 with 14 Å of vacuum and a dipole correction. It was cut from the crystal's r²SCAN+rVV10 structure (indexed on a cell of 3.185, 3.185 and 5.188 Å at 90.0°, 90.0° and 120.0°), with a face of 6.369 × 6.369 Å at 60.0°. Energies are on a 3×3 k-mesh. Levels are on a 3×3 one with Γ, which can miss a band's edge, and so are HSE06's energies, as differences from r²SCAN+rVV10's. One-shot HSE06 is HSE06's energy and levels on r²SCAN+rVV10's orbitals, without self-consistency. There is no vibrational energy, substrate or electrode. The learned potential PET-MAD, with an electrostatic term of ours, relaxed 738 arrangements of a face on 1 cut of the crystal, with the inside held, and then 24 whole films. It also relaxed 2 starts made from the forms that like films take at another thickness or strain, in a smaller cell or in a like compound. With steps from PET-MAD, r²SCAN+rVV10 relaxed 2 structures, and this is the lowest. The others ended +0.00 eV from it. No larger cell was searched, and no other phase unless this film or a like one fell into it. Its cations were cut only as they can be in the face's smallest cell. Every atom was free, with no symmetry. The other functionals' values are single points on that structure and on its crystal's. By our own marks, a film keeps its phase if at most a twentieth of its middle layers' bonds break, as few are new, and as vectors they lie within 0.28 Å of the crystal's on average. A bond that moves by over 1.2 Å counts as broken.", "known_errors": ["We have no measured energy for this sort of ending.", "The crystals' ionisation energies in HSE06, one-shot or self-consistent, against 9 from photoemission on oxides and GaN: 7% off on average (our mark is 10%), and 3 are too large in size; the changes between them are 71% off (mark 50%), and 24 of 27 go the right way. This missed our marks.", "A search with twice the effort, from another seed, found a lower form, by over 0.02 J/m², in 3 of 34 films with an ending or moved ions that keep their phase. The largest gain was 0.09 J/m², or 8% of their mean surface energy.", "The records give the forms so found, but a film with no such start may have missed as much.", "In PBEsol, Quantum ESPRESSO's energies for each area differ from VASP's by 1.1% on average, in 82 of our bare films.", "On average over the 22 of our bare GaN films that had both, one-shot HSE06 differs from self-consistent HSE06 by 0.2% in the energy for each area, +0.15 eV (+2.4%) in the ionisation energy and -0.00 eV (-0.1%) in the gap."], "doubts": ["Some of these results are doubtful; see the notes after them."], "thickness_at_the_crystal's_density_nm": 0.52, "r²SCAN+rVV10_phase": "Of the 16 bonds that its middle has as cut, it has broken 1, and it has made 0 new. As vectors they lie 0.45 Å from the crystal's. The coordination there is 3.3. So it has left its phase, as it was cut.", "energies": {"about": "The film's energy over that of its crystal, for the area of its two faces, so it's their mean.", "excess_energy_J_per_m2": {"r²SCAN+rVV10": 2.574, "r²SCAN": 2.359, "PBEsol": 2.245, "LDA": 2.448, "one-shot HSE06": 2.293, "HSE06": 2.285, "spread_as_percent_of_the_main_value": 13}, "the_compound's_usual_phase": "wurtzite (P6₃mc)", "the_film's_energy_over_that_phase's_crystal_meV_per_cation": {"r²SCAN+rVV10": 1411.1, "r²SCAN": 1293.2, "PBEsol": 1230.6, "LDA": 1341.9, "one-shot HSE06": 1257.3, "HSE06": 1252.9}, "energy_of_the_change_from_the_bare_film_eV": {"for": "each pair of charges", "r²SCAN+rVV10": 4.374, "r²SCAN": 4.325, "PBEsol": 4.24, "LDA": 4.692, "one-shot HSE06": 4.71, "HSE06": 4.683, "methods_agree_on_the_sign": "yes"}}, "r²SCAN+rVV10_stress": {"about": "The film's stress beyond its crystal's, as the mean of its two faces. It's positive where a face would shrink, and x is along the cell's first axis.", "excess_stress_N_per_m": {"xx": 1.64, "yy": 1.41, "xy": 0.19}}, "r²SCAN+rVV10_polarisation": {"the_crystal's_bound_charge_by_formal_charges": "2.96 e on each face of the cell (135 μC/cm²), positive on the top", "opposite_charge_of_the_moved_ions_e": 3}, "levels_eV": {"the_top's_vacuum_over_the_bottom's": {"r²SCAN+rVV10": -0.43, "r²SCAN": -0.43, "PBEsol": -0.35, "LDA": -0.35, "HSE06": -0.52}, "about_the_edges": "Against the vacuum beside each face. The film's own edges are its last filled and first empty levels, wherever in the film they lie.", "the_film's_own_edges": {"r²SCAN+rVV10": {"top": {"ionisation_energy": 5.27, "electron_affinity": 3.36}, "bottom": {"ionisation_energy": 5.7, "electron_affinity": 3.79}, "gap": 1.91}, "one-shot HSE06": {"top": {"ionisation_energy": 5.46, "electron_affinity": 3.02}, "bottom": {"ionisation_energy": 5.89, "electron_affinity": 3.45}, "gap": 2.44}, "HSE06": {"top": {"ionisation_energy": 5.33, "electron_affinity": 2.88}, "bottom": {"ionisation_energy": 5.85, "electron_affinity": 3.41}, "gap": 2.45}}}, "r²SCAN+rVV10_structure": {"about": "Coordinations are Hoppe's effective ones, with their weighted bond lengths. An anion's charge is Bader's, with its hydrogens'. A face's anions are those down to 1.2 Å under its outer layer of cations.", "space_group_within_0.05_A": "Cm", "its_cut_leaves_two_like_faces": false, "the_crystal": {"coordination": 4.0, "bond_A": 1.949, "bader_charge_e": 1.62, "anions": ["8 N on 4 cations at 1.95 Å, -1.62 e"]}, "layers_of_cations_from_the_top": {"coordination": [3.8, 2.8], "bond_A": [1.931, 1.92], "bader_charge_e": [1.63, 1.31]}, "spacings_between_them_A": [2.656], "their_changes_from_the_crystal's_percent": [2.4], "each_face's_anions_and_any_foreign_ones_inside": {"top": ["2 N on 3 cations at 1.93 Å, -1.32 e", "3 N on 4 cations at 1.98 Å, -1.50 e"], "bottom": ["2 N on 3 cations at 1.86 Å, -1.52 e", "1 N on 4 cations at 1.98 Å, -1.58 e"]}, "cell_A": [[6.369, 0.0, 0.0], [3.185, 5.516, 0.0], [0.0, 0.0, 18.2]], "fractional_positions": {"N": "0.1647 0.1663 0.6148; 0.6666 0.6680 0.5630; 0.6596 0.1773 0.5388; 0.1756 0.6613 0.5388; 0.1655 0.1669 0.5151; 0.8335 0.8353 0.4188; 0.8272 0.3371 0.3853; 0.3355 0.8288 0.3852", "Ga": "0.3259 0.3276 0.5644; 0.3315 0.8419 0.5636; 0.8404 0.3329 0.5636; 0.8272 0.8289 0.5324; 0.1910 0.6496 0.4202; 0.6476 0.1930 0.4202; 0.1576 0.1593 0.4043; 0.6671 0.6687 0.3956"}}, "notes_on_the_results": {"doubts": ["This film has left the phase that it was cut from, so its values are those of what it became, and its energy for each area isn't that phase's surface energy. ", "It left that phase in PET-MAD's search, and r²SCAN+rVV10 has no result from a start that had it, so the phase may yet survive in DFT.", "The bare film leaves this phase, so the energy of the change from it includes that, and is only rough. "]}, "run_times": ["a crystal's r²SCAN+rVV10 relaxation in VASP, with steps from PET-MAD, 4 runs (2 to 4 atoms): 209 to 715 s each on 8 vCPUs (AMD EPYC).", "a search of the faces with the learned potential PET-MAD, 5 runs (4 to 16 atoms): 55 to 142 s each on 16 vCPUs (AMD EPYC, Intel Xeon).", "a film's r²SCAN+rVV10 relaxation in VASP, with steps from PET-MAD, 2 runs (16 atoms): 492 to 673 s each on 16 vCPUs (AMD EPYC).", "relaxations with the learned potential PET-MAD, 2 runs (16 atoms): 22 to 32 s each on 8 vCPUs (AMD EPYC, Intel Xeon).", "a film's single points in VASP, in r²SCAN+rVV10, r²SCAN, PBEsol and the LDA, with Bader's charges by critic2 (16 atoms): 374 s on 16 vCPUs (AMD EPYC).", "a film's one-shot HSE06 single point in VASP, after one in r²SCAN+rVV10 (16 atoms): 239 s on 16 vCPUs (AMD EPYC).", "a film's HSE06 single point in VASP, after one in r²SCAN+rVV10 (16 atoms): 1,129 s on 16 vCPUs (AMD EPYC).", "a crystal's single points in VASP, in r²SCAN+rVV10, r²SCAN, PBEsol and the LDA, with Bader's charges by critic2 (16 atoms): 402 s on 16 vCPUs (AMD EPYC).", "a crystal's one-shot HSE06 single point in VASP, after one in r²SCAN+rVV10 (16 atoms): 633 s on 16 vCPUs (AMD EPYC).", "a crystal's HSE06 single point in VASP, after one in r²SCAN+rVV10, 3 runs (4 to 16 atoms): 1,598 to 7,603 s each on 32 vCPUs (AMD EPYC).", "a crystal's single points in VASP, in r²SCAN+rVV10, r²SCAN, PBEsol and the LDA, with Bader's charges by critic2, 2 runs (4 atoms): 160 to 286 s each on 8 vCPUs (AMD EPYC).", "a crystal's one-shot HSE06 single point in VASP, after one in r²SCAN+rVV10, 2 runs (4 atoms): 238 to 320 s each on 8 vCPUs (AMD EPYC).", "a film's r²SCAN+rVV10 relaxation in VASP, with steps from PET-MAD, 2 runs (4 atoms): 231 to 783 s each on 8 vCPUs (Intel Xeon).", "a film's single points in VASP, in r²SCAN+rVV10, r²SCAN, PBEsol and the LDA, with Bader's charges by critic2 (4 atoms): 269 s on 8 vCPUs (Intel Xeon).", "a film's one-shot HSE06 single point in VASP, after one in r²SCAN+rVV10 (4 atoms): 246 s on 8 vCPUs (AMD EPYC).", "a film's HSE06 single point in VASP, after one in r²SCAN+rVV10 (4 atoms): 442 s on 8 vCPUs (Intel Xeon).", "a crystal's r²SCAN+rVV10 relaxation in VASP, with steps from PET-MAD (8 atoms): 533 s on 16 vCPUs (AMD EPYC)."]}